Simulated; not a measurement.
{"formula": "PdAuAl", "space_group": "P-1", "property": "orbital make-up of the electronic states", "method": {"name": "r²SCAN, with Löwdin's projections of the states", "program": "our DFT code", "known_error": "In our tests on 61 crystals, our DFT code and VASP agreed within 0.05 eV on a centre and 1 point on a share nine times in ten, but another choice of orbitals often changes a share by 10 to 60% of itself, and typically moves a centre by 0.1 eV, or by 0.3 for an early metal's d and 0.7 for a metal's p."}, "notes": ["Our DFT code projects the states on free atoms' orbitals, made orthogonal by Löwdin's method, and our own script averages over energy, so counts and shares are approximate.", "A shell's centre is the mean energy of the middle 80% of its filled states, over all its element's atoms, and its marks are the means around their 10% and 90% points. Its count includes its share of the bonds, so a formally empty shell has one too.", "Energies are from the Fermi level, and states are counted down to −12 eV, or −17 for Al 3p. A shell may have gaps between its marks, so its centre is a mean and needn't be a level. Weight in a distant band can pull a mark far out, and the centre too.", "Densities of states are of both spins, and are converged to about 5%, except beside narrow peaks and in dips. Those at the Fermi level are averaged over about 0.1 eV, so beside a steep edge they take in its tail.", "The rest of the states lies in shells that aren't named, such as most elements' outer s, or in no orbital, as between the atoms. Most metals' empty p shells aren't projected on, so their neighbours' counts and shares take in part of that weight.", "These states are calculated without spin–orbit coupling, which would split Au 5d."], "structure": {"cell": {"a": 4.391, "b": 4.965, "c": 5.177, "alpha": 102.17, "beta": 114.12, "gamma": 104.9}, "sites": [["Pd", "2i", 0.2099, 0.2358, 0.2852], ["Au", "2i", 0.4787, 0.7728, 0.1156], ["Al", "2i", 0.1046, 0.7277, 0.3902]], "relaxed_in": "r²SCAN", "starting_structure": "a calculated one from the Alexandria database"}, "values": {"filled_shells": {"Pd 4d": {"electrons_per_atom": 9.4, "centre_eV": -3.24, "lower_mark_eV": -5.6, "upper_mark_eV": -1.7}, "Au 5d": {"electrons_per_atom": 9.6, "centre_eV": -5.28, "lower_mark_eV": -6.8, "upper_mark_eV": -2.9}, "Al 3p": {"electrons_per_atom": 2.2, "centre_eV": -4.3, "lower_mark_eV": -7.8, "upper_mark_eV": -0.7}}, "states_at_the_fermi_level_per_eV_per_atom": 0.27, "mean_states_per_eV_per_atom_in_ranges_from_the_fermi_level": {"−1.5 to 0 eV": 0.35, "−0.3 to 0 eV": 0.29, "0 to 0.3 eV": 0.26, "0 to 1.5 eV": 0.25}, "shares_at_the_fermi_level_percent": {"Al 3p": 36, "Pd 4d": 24, "Au 5d": 8, "the rest": 31}, "states_at_the_fermi_level_per_eV_per_atom_of_its_element": {"Pd 4d": 0.2, "Au 5d": 0.07, "Al 3p": 0.29}}, "ground_state": {"method": "r²SCAN", "program": "our DFT code", "energy_above_hull_meV_per_atom": 69, "magnetic_order": "none"}, "notes_on_the_results": {"notes": ["Within 1.5 eV of the Fermi level the density of states, per eV and atom and averaged over about 0.1 eV, is highest (0.48) at the lower end of that range. Within 1.5 eV of the Fermi level it is lowest (0.23) at +0.35 eV.", "The remaining notes are on the crystal's structure and ground state.", "The crystal lies 69 meV per atom above another structure of this formula, one built by analogy with a form of PdAuGa, in space group P-62m."]}, "run_times": {"this_property": ["Our DFT code, r²SCAN single point with density of states (6 atoms, 640 k-points, 4,050-point k-mesh for the density of states): 57 s on 16 vCPUs (Intel Xeon)."]}}